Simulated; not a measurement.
{"formula": "C14H18Br2N2S2", "space_group": "P-1", "property": "electric field gradients and quadrupole couplings", "method": {"name": "r²SCAN+rVV10", "program": "dft", "known_error": "In our tests on 74 crystals, 83 quadrupole couplings of various elements lay typically 10% from the measured ones, and within 25% four times in five, though small ones can be far off."}, "notes": ["The gradients are for atoms at rest. Vzz is the tensor's principal value of largest size. A coupling is the size of eQVzz/h, for the isotope's tabulated quadrupole moment Q (Stone, IAEA, INDC(NDS)-0833, 2021). A site's number counts its element's sites in the structure's order.", "Our tests had no ²H, and no ¹⁴N in a molecule. Where water or a CH₃, NH₃ or NH₄ group turns, a measured coupling is an average, and can be far smaller.", "The remaining notes are on the crystal's structure and ground state.", "In a crystal of molecules, the gap in r²SCAN+rVV10 was typically 35 to 45% narrower than by G₀W₀ in our tests."], "caution": "Some of these results are doubtful; see the notes after them.", "values": {"sites": {"C1": {"Vzz_1e21_V_per_m2": 0.71, "asymmetry": 0.54}, "C2": {"Vzz_1e21_V_per_m2": -1.81, "asymmetry": 0.28}, "C3": {"Vzz_1e21_V_per_m2": -0.49, "asymmetry": 0.65}, "C4": {"Vzz_1e21_V_per_m2": 0.35, "asymmetry": 0.3}, "C5": {"Vzz_1e21_V_per_m2": -1.86, "asymmetry": 0.63}, "C6": {"Vzz_1e21_V_per_m2": 0.76, "asymmetry": 0.81}, "C7": {"Vzz_1e21_V_per_m2": 2.83, "asymmetry": 0.11}, "H1": {"Vzz_1e21_V_per_m2": 2.71, "asymmetry": 0.03, "isotope": "2H", "quadrupole_coupling_size_MHz": 0.187, "highest_NQR_line_MHz": 0.142}, "H2": {"Vzz_1e21_V_per_m2": 2.73, "asymmetry": 0.02, "isotope": "2H", "quadrupole_coupling_size_MHz": 0.189, "highest_NQR_line_MHz": 0.143}, "H3": {"Vzz_1e21_V_per_m2": 2.8, "asymmetry": 0.02, "isotope": "2H", "quadrupole_coupling_size_MHz": 0.193, "highest_NQR_line_MHz": 0.146}, "H4": {"Vzz_1e21_V_per_m2": 2.7, "asymmetry": 0.03, "isotope": "2H", "quadrupole_coupling_size_MHz": 0.187, "highest_NQR_line_MHz": 0.141}, "H5": {"Vzz_1e21_V_per_m2": 2.8, "asymmetry": 0.02, "isotope": "2H", "quadrupole_coupling_size_MHz": 0.193, "highest_NQR_line_MHz": 0.146}, "H6": {"Vzz_1e21_V_per_m2": 2.72, "asymmetry": 0.03, "isotope": "2H", "quadrupole_coupling_size_MHz": 0.188, "highest_NQR_line_MHz": 0.142}, "H7": {"Vzz_1e21_V_per_m2": 2.82, "asymmetry": 0.03, "isotope": "2H", "quadrupole_coupling_size_MHz": 0.195, "highest_NQR_line_MHz": 0.147}, "H8": {"Vzz_1e21_V_per_m2": 2.71, "asymmetry": 0.02, "isotope": "2H", "quadrupole_coupling_size_MHz": 0.187, "highest_NQR_line_MHz": 0.142}, "H9": {"Vzz_1e21_V_per_m2": 2.73, "asymmetry": 0.03, "isotope": "2H", "quadrupole_coupling_size_MHz": 0.189, "highest_NQR_line_MHz": 0.143}, "N": {"Vzz_1e21_V_per_m2": -7.72, "asymmetry": 0.01, "isotope": "14N", "quadrupole_coupling_size_MHz": 3.82, "highest_NQR_line_MHz": 2.87}, "S": {"Vzz_1e21_V_per_m2": 16.3, "asymmetry": 0.61, "isotope": "33S", "quadrupole_coupling_size_MHz": 27.4, "highest_NQR_line_MHz": 14.5}, "Br": {"Vzz_1e21_V_per_m2": 80.5, "asymmetry": 0.04, "Vzz_axis": "towards a neighbouring C", "isotope": "79Br", "quadrupole_coupling_size_MHz": 601, "highest_NQR_line_MHz": 301}}}, "structure": {"cell": {"a": 4.992, "b": 8.217, "c": 9.709, "alpha": 86.68, "beta": 85.47, "gamma": 88.2}, "sites": [["C", "2i", 0.0604, 0.2661, 0.4534], ["C", "2i", 0.0911, 0.4493, 0.0381], ["C", "2i", 0.1001, 0.231, 0.6061], ["C", "2i", 0.1591, 0.8171, 0.3108], ["C", "2i", 0.2875, 0.3359, 0.2182], ["C", "2i", 0.3222, 0.3109, 0.3691], ["C", "2i", 0.4286, 0.2575, 0.1127], ["H", "2i", -0.0224, 0.1593, 0.411], ["H", "2i", 0.0881, 0.6343, 0.5597], ["H", "2i", 0.1306, 0.8391, 0.2007], ["H", "2i", 0.178, 0.3393, 0.6486], ["H", "2i", 0.2388, 0.9279, 0.3476], ["H", "2i", 0.2538, 0.1339, 0.617], ["H", "2i", 0.3133, 0.7204, 0.3194], ["H", "2i", 0.3971, 0.4234, 0.4063], ["H", "2i", 0.4769, 0.2162, 0.3854], ["N", "2i", 0.0965, 0.444, 0.173], ["S", "2i", 0.3222, 0.3208, 0.9536], ["Br", "2i", 0.2959, 0.9, 0.8722]], "relaxed_in": "r²SCAN+rVV10", "starting_structure": "a measured one from the Crystallography Open Database"}, "ground_state": {"method": "r²SCAN+rVV10", "program": "dft", "energy_above_hull_meV_per_atom": 215, "magnetic_order": "none"}, "notes_on_the_results": {"notes": ["By Löwdin's projections, Br's p orbital along the axis of Vzz holds 1.16 electrons, and the two across it 1.93 each on average. These counts move charge from anions to cations, so they compare only between sites with like neighbours, and to about 0.03 electron. In our tests such counts followed large changes of a gradient, but not always those of about 10%.", "Where the asymmetry is near 1, Vzz's sign and axis say little.", "The remaining notes are on the crystal's structure and ground state.", "Its volume ends 7% smaller than in the measured structure from which it began. The calculation leaves out thermal and zero-point expansion."]}, "run_times": {"this_property": ["r²SCAN+rVV10 single point with electric field gradients (38 atoms, 96 k-points): 14 s on 16 vCPUs (AMD EPYC).", "r²SCAN+rVV10 single point (38 atoms, 96 k-points): 23 s on 16 vCPUs (AMD EPYC).", "Together these used 9.9 vCPU-minutes."]}}